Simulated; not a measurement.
{"formula": "Sr2MnMoO6", "space_group": "I4/m", "property": "orbital make-up of the electronic states", "method": {"name": "r²SCAN+U (U = 1.7 eV on Mn and 2.7 eV on Mo), with Löwdin's projections of the states", "program": "our DFT code", "known_error": "In our tests on eleven compounds of Cr to Ni, VASP's U, which acts on other orbitals than our DFT code's, gave the d states 1 to 9 points more of the valence edge, in one made the lowest empty state another band's, and moved the d states' centre up by up to 0.4 eV and the anion's p down by up to 0.6 in the five where those were compared, while another choice of orbitals often changes a share by 10 to 60% of itself."}, "notes": ["Our DFT code projects the states on free atoms' orbitals, made orthogonal by Löwdin's method, and our own script averages over energy, so counts and shares are approximate.", "A shell's centre is the mean energy of the middle 80% of its filled states, over all its element's atoms, and its marks are the means around their 10% and 90% points. Its count includes its share of the bonds, so a formally empty shell has one too.", "What a shell has below the lowest energy that is counted, as in the 2s bands of N, O and F, is left out, so its count can be short.", "Energies are from the valence-band top, and states are counted down to −12 eV. A shell may have gaps between its marks, so its centre is a mean and needn't be a level. Weight in a distant band can pull a mark far out, and the centre too.", "The U lowers the filled states of the shell that it acts on and raises the empty ones, so these figures depend on its size.", "The shares of the highest filled and the lowest empty state are means over any states that are degenerate with them. Those within 0.3 eV can differ, since a flatter band nearby can outweigh that state.", "The rest of the states lies in shells that aren't named, such as most elements' outer s, or in no orbital, as between the atoms. Most metals' empty p shells aren't projected on, so their neighbours' counts and shares take in part of that weight.", "The empty d shell of Sr is projected on for the shares, and not for the counts.", "The d shell of Sr is wide enough to take in part of the neighbours' states, so its weight in the filled states can be too high.", "The remaining notes are on the crystal's structure and ground state.", "In our tests on oxides of divalent Mn or Ni, the gap in r²SCAN with a U was mostly too narrow, by up to 1.8 eV.", "r²SCAN+U can choose the wrong magnetic order, or give one to a crystal that really has none."], "values": {"filled_shells": {"Mn 3d": {"electrons_per_atom": 5.1, "centre_eV": -2.64, "lower_mark_eV": -5.3, "upper_mark_eV": -0.4}, "Mo 4d": {"electrons_per_atom": 3.3, "centre_eV": -5.86, "lower_mark_eV": -6.7, "upper_mark_eV": -4.1}, "O 2p": {"electrons_per_atom": 5.1, "centre_eV": -3.81, "lower_mark_eV": -6.2, "upper_mark_eV": -2.0}}, "shares_within_0.3_eV_of_the_valence_band_top_percent": {"Mn 3d": 53, "O 2p": 40, "Mo 4d": 3, "the rest": 5}, "shares_within_0.3_eV_of_the_conduction_band_bottom_percent": {"Mo 4d": 60, "O 2p": 24, "Sr 4d": 5, "Mn 3d": 5, "the rest": 6}, "shares_of_the_highest_filled_state_percent": {"Mn 3d": 51, "O 2p": 44, "the rest": 4}, "shares_of_the_lowest_empty_state_percent": {"Mo 4d": 63, "O 2p": 17, "Sr 4d": 8, "Mn 3d": 7, "the rest": 5}}, "structure": {"cell": {"a": 5.613, "c": 8.129}, "sites": [["Sr", "4d", 0, 0.5, 0.25], ["Mn", "2a", 0, 0, 0], ["Mo", "2b", 0, 0, 0.5], ["O", "4e", 0, 0, 0.2634], ["O", "8h", 0.2132, 0.3144, 0]], "relaxed_in": "r²SCAN+U (U = 1.7 eV on Mn and 2.7 eV on Mo)", "starting_structure": "a calculated one from the Materials Project"}, "ground_state": {"method": "r²SCAN+U", "program": "our DFT code", "energy_above_hull_meV_per_atom": 0, "magnetic_order": "antiferromagnetic"}, "notes_on_the_results": {"notes": ["The remaining notes are on the crystal's structure and ground state.", "The crystal's relaxation began in space group P4/m with 20 atoms in the primitive cell, and ended within 0.03 Å of the higher symmetry of space group I4/m."]}, "run_times": {"this_property": ["Our DFT code, r²SCAN+U single point with density of states, 2 runs (40 atoms, 45 k-points, 350-point k-mesh for the density of states, spin-polarised): 4.5 to 11 min each on 16 vCPUs (Intel Xeon).", "Of these, the runs added for the analysis of the shells (methods run: r²SCAN+U) used 72 vCPU-minutes.", "Of these, the runs added for the analysis of the band edges (methods run: r²SCAN+U) used 2.8 vCPU-hours.", "A calculation may also rest on runs that weren't added for it."]}}